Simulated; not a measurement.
{"formula": "Sr5AgIn4", "space_group": "P4/mmm", "property": "orbital make-up of the electronic states", "method": {"name": "r²SCAN, with Löwdin's projections of the states", "program": "our DFT code", "known_error": "In our tests on 61 crystals, our DFT code and VASP agreed within 0.05 eV on a centre and 1 point on a share nine times in ten, but another choice of orbitals often changes a share by 10 to 60% of itself, and typically moves a centre by 0.1 eV, or by 0.3 for an early metal's d and 0.7 for a metal's p."}, "notes": ["Our DFT code projects the states on free atoms' orbitals, made orthogonal by Löwdin's method, and our own script averages over energy, so counts and shares are approximate.", "A shell's centre is the mean energy of the middle 80% of its filled states, over all its element's atoms, and its marks are the means around their 10% and 90% points. Its count includes its share of the bonds, so a formally empty shell has one too.", "Energies are from the Fermi level, and states are counted down to −12 eV, or −17 for In 5s and In 5p. A shell may have gaps between its marks, so its centre is a mean and needn't be a level. Weight in a distant band can pull a mark far out, and the centre too.", "Densities of states are of both spins, and are converged to about 5%, except beside narrow peaks and in dips. Those at the Fermi level are averaged over about 0.1 eV, so beside a steep edge they take in its tail.", "The rest of the states lies in shells that aren't named, such as most elements' outer s, or in no orbital, as between the atoms. Most metals' empty p shells aren't projected on, so their neighbours' counts and shares take in part of that weight.", "The empty d shell of Sr is projected on for the shares, and not for the counts.", "The d shell of Sr is wide enough to take in part of the neighbours' states, so its weight at the Fermi level can be too high.", "These states are calculated without spin–orbit coupling, which would split In 5p."], "values": {"filled_shells": {"Ag 4d": {"electrons_per_atom": 9.9, "centre_eV": -4.72, "lower_mark_eV": -4.9, "upper_mark_eV": -4.5}, "In 5s": {"electrons_per_atom": 1.6, "centre_eV": -5.16, "lower_mark_eV": -6.2, "upper_mark_eV": -2.9}, "In 5p": {"electrons_per_atom": 2.7, "centre_eV": -1.21, "lower_mark_eV": -3.3, "upper_mark_eV": -0.3}}, "states_at_the_fermi_level_per_eV_per_atom": 0.54, "mean_states_per_eV_per_atom_in_ranges_from_the_fermi_level": {"−1.5 to 0 eV": 0.66, "−0.3 to 0 eV": 0.55, "0 to 0.3 eV": 0.56, "0 to 1.5 eV": 0.53}, "shares_at_the_fermi_level_percent": {"In 5p": 42, "Sr 4d": 42, "In 5s": 3, "the rest": 12}, "states_at_the_fermi_level_per_eV_per_atom_of_its_element": {"Sr 4d": 0.46, "Ag 4d": 0.024, "In 5s": 0.041, "In 5p": 0.58}}, "structure": {"cell": {"a": 4.021, "c": 20.227}, "sites": [["Sr", "1a", 0, 0, 0], ["Sr", "2g", 0, 0, 0.2022], ["Sr", "2g", 0, 0, 0.4047], ["Ag", "1d", 0.5, 0.5, 0.5], ["In", "2h", 0.5, 0.5, 0.1025], ["In", "2h", 0.5, 0.5, 0.3023]], "relaxed_in": "r²SCAN", "starting_structure": "a calculated one from the Alexandria database"}, "ground_state": {"method": "r²SCAN", "program": "our DFT code", "energy_above_hull_meV_per_atom": 37, "magnetic_order": "none"}, "notes_on_the_results": {"notes": ["Within 1.5 eV of the Fermi level the density of states, per eV and atom and averaged over about 0.1 eV, is highest (0.90) at −1.35 eV. Within 1.5 eV of the Fermi level it is lowest (0.49) at +0.70 eV."]}, "run_times": {"this_property": ["Our DFT code, r²SCAN single point with density of states, 2 runs (10 atoms, 243 k-points, 1,024-point k-mesh for the density of states): 25 to 26 s each on 16 vCPUs (AMD EPYC).", "Of these, the runs added for the analysis of the shells (methods run: r²SCAN) used 6.7 vCPU-minutes.", "Of these, the runs added for the analysis of the Fermi level (methods run: r²SCAN) used 6.9 vCPU-minutes.", "A calculation may also rest on runs that weren't added for it."]}}